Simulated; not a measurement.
{"formula": "Ti2FePtSb2", "space_group": "I-42d", "property": "point defect", "of": {"defect": "Sn on Sb's site"}, "method": {"name": "r²SCAN supercell at one k-point, searched from several starting structures in PBEsol, corrected for its size, and set against HSE06's band edges", "program": "VASP 6.6.1, with our DFT code for the band edges and the permittivity, and pydefect 0.10.1 for the correction", "known_error": "Twenty-four acceptors' levels were 0.26 eV from measured ones on average, and mostly too deep; formation energies were 0.5 eV off for Schottky and Frenkel pairs, nearly all in halides, and a like calculation of neutral oxygen vacancies was 0.8 eV off."}, "notes": ["Charges from +1 to −1 were calculated, in a supercell of 60 atoms whose images lie 11.3 Å apart. There, at one mean-value k-point, away from Γ, VASP relaxed nine defect structures with PBEsol, and then, with r²SCAN, the best at each charge that the defect held. A relaxation stops, often at its first step in the second functional, once it is predicted to gain under 4 meV more in the first or 8 meV in the second, and that gain is counted. One that runs out of steps may have up to 50 meV left. The size correction (after Kumagai and Oba) uses a static permittivity of 32 to 34 by axis.", "This method has missed carriers that trap themselves on low-spin Co in its oxides, so it may miss one on Fe and Pt here, and a level near a band edge may in truth be deeper.", "Only the nearest neighbours are listed, so longer bonds may be left out. HSE06 may make the gap of a non-magnetic compound of Fe far too wide, as it does pyrite's by over 1 eV, so levels may lie nearer one edge or both than is given. The edges' error also passes into the formation energies of charged states, and of those with a shallow or localised carrier."], "caution": "Some of these results are doubtful; see the notes after them.", "structure": {"cell": {"a": 6.056, "c": 11.966}, "sites": [["Ti", "8d", 0.2374, 0.25, 0.125], ["Fe", "4a", 0, 0, 0], ["Pt", "4b", 0, 0, 0.5], ["Sb", "8d", 0.769, 0.25, 0.125]], "relaxed_in": "r²SCAN", "starting_structure": "a calculated one from the Open Quantum Materials Database"}, "values": {"host_band_gap_eV": 1.59, "stable_charges": [0, -1], "transition_levels": [{"charges": "0/-1", "above_valence_band_eV": 0.18, "below_conduction_band_eV": 1.41}], "formation_energy_with_fermi_level_at_valence_band_top_eV": {"0": 0.72, "-1": 0.9}, "formation_energy_with_fermi_level_in_mid_gap_eV": 0.11, "growth_for_these_energies": {"favours_the_defect": "most", "chemical_potentials_from_elements_at_0_K_eV": {"Sn": 0.0, "Sb": -0.21}, "in_equilibrium_with": ["elemental Fe", "solid TiSb from the Materials Project", "solid TiPtSn from the Materials Project"]}, "unpaired_electrons": {"0": 1, "-1": 0}}, "ground_state": {"method": "r²SCAN", "program": "our DFT code", "energy_above_hull_meV_per_atom": 0, "magnetic_order": "none"}, "notes_on_the_results": {"notes": ["Aligned by the mean electrostatic potential, HSE06's valence-band top lies 0.26 eV below r²SCAN's, and its conduction-band bottom 0.29 eV above r²SCAN's, whose gap is 1.05 eV with the supercell's settings. These values leave out spin–orbit coupling, which narrows the ground state's gap by 0.05 eV. Unless it is said below, a deep level stays put while those edges move, so its depth changes by that edge's shift.", "At a charge of 0 the hole has a wide orbital made of the band's own states, so that hole's energy is counted from the valence-band top, and moves with it from r²SCAN to HSE06.", "At a charge of −1, it has 2 Fe at 2.59 Å, 2 Pt at 2.69 Å and 5 Ti at 2.83 to 3.01 Å, where Sb had 2 Fe at 2.55 Å, 2 Pt at 2.68 Å and 5 Ti at 2.84 to 3.03 Å. At a charge of 0, with one unpaired electron and 37% of the atoms' spin on one Fe, it has 2 Fe at 2.59 Å, 2 Pt at 2.69 Å and 5 Ti at 2.86 to 3.04 Å, where Sb had 2 Fe at 2.55 Å, 2 Pt at 2.68 Å and 5 Ti at 2.84 to 3.03 Å.", "The following capture's numbers are only for information, and aren't settled, since a carrier has a wide orbital, which so small a cell confines. At a charge of 0 the defect can capture an electron from the conduction-band bottom, which frees 1.41 eV. The atoms then move, by 0.8 amu^½ Å in mass-weighted distance, and give 0.09 eV to phonons, so the emission peaks at 1.32 eV. Of that relaxation, 0.03 eV is the correction for the cell's size, mostly for the ions' polarisation beyond it. The motion and its forces are only those within the cell. They relax too little within the cell for the phonons' energy to be told from noise, but by a classical estimate the band is 0.16 eV wide at half its height at 300 K. As it came, that energy is 30 meV, for a Huang–Rhys factor of 3.1, which is only for information. The two states' parabolas cross 4.7 eV up, which is the classical barrier to capture without light. Any error in HSE06's gap passes into these energies.", "With the Fermi level at the valence-band top, the formation energy is 1.16 eV at a charge of +1. By these runs that charge is never stable, and in a larger cell the defect may not keep it.", "With the Fermi level less than 0.69 eV below the conduction-band bottom its energy is below zero, so it would form until it had pushed the Fermi level back.", "The remaining notes are on the crystal's structure and ground state.", "Without spin–orbit coupling, a narrow gap in r²SCAN of a compound of Sb, Te, Hg or Tl can be too wide as well as too narrow."]}, "run_times": {"this_property": ["Our DFT code, r²SCAN single point (12 atoms, 75 k-points): 9 s on 4 vCPUs (AMD EPYC).", "Our DFT code, HSE06 single point with band energies (12 atoms, 75 k-points, bands at 4 k-points): 1.8 min on 16 vCPUs (AMD EPYC).", "Our DFT code, r²SCAN single point with band energies (12 atoms, 5×5×5 k-mesh, bands at 4 k-points): 9 s on 4 vCPUs (AMD EPYC).", "Our DFT code, r²SCAN DFPT Γ-point phonons, permittivity and Born charges with their ground state (12 atoms, 5×5×5 k-mesh, further k-points of its own for the field's response): 55 s on 16 vCPUs (AMD EPYC).", "pydefect, finite-size charge corrections, 10 runs: 2 to 3 s each on 4 vCPUs (AMD EPYC), summing to 24 s.", "Its runs, timed or not, include those on the perfect crystal, and any on an element, but not those behind its hull of competing phases."]}}